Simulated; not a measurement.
{"formula": "HoNiSb", "space_group": "F-43m", "property": "the gap's shift by zero-point motion and by warming, and its slope", "method": {"name": "the gap with temperature, starting from the crystal as relaxed in r²SCAN", "program": "VASP 6.6.1; our DFT code; the learned potential PET-OMat", "settings": {"functional": "r2SCAN"}, "run_in": "r²SCAN", "by_quantity": ["band gap: r²SCAN's gap plus its shift to 300 K, by r²SCAN's harmonic phonons, and in part a learned potential's expansion of a structure that it relaxed and DFT didn't", "slope of the gap with temperature, zero-point shift of the gap: r²SCAN's harmonic phonons, and in part a learned potential's expansion of a structure that it relaxed and DFT didn't"], "in_general": "Second-order perturbation theory (Allen, Heine and Cardona, non-adiabatic) shifts the ground state's band edges by PBEsol's or r²SCAN's harmonic phonons, corrected for long polar waves. Thermal expansion comes from a learned potential, which relaxes the crystal itself, and its effect from the ground state's method. Anharmonicity, spin–orbit coupling and excitons are omitted. PBE's zero-point shifts mostly lie within 25% of measured ones (Miglio and others, 2020), and slopes are usually too gentle. A run that names no functional takes r²SCAN where the tool allows that for the crystal, and otherwise PBEsol. In our tests on 15 crystals, r²SCAN's zero-point shifts were 40% over measured ones at the median. PBEsol's shifts are ABINIT's or Quantum ESPRESSO 7.5's, with our own pseudopotentials. r²SCAN's are VASP's, from displaced supercells. Our scripts join the sums and work out α, the expansion, supercells' force constants and, outside ABINIT, the longest waves.", "caveats": ["Our PAW files hold the 4f electrons of Ho in the core, as those of a trivalent ion, so its 4f moments and levels are left out unless a method treats that shell by name."]}, "caution": "Some of these results are doubtful; see the notes after them.", "structure": {"cell": {"a": 6.286}, "sites": [["Ho", "4a", 0, 0, 0], ["Ni", "4c", 0.25, 0.25, 0.25], ["Sb", "4b", 0.5, 0.5, 0.5]], "relaxed_in": "r²SCAN", "starting_structure": "a measured one from the Crystallography Open Database"}, "values": {"zero-point_shift_of_the_gap_with_r²SCAN's_phonons_in_meV": -27, "shift_of_the_gap_at_300_K_from_the_static_crystal's_with_r²SCAN's_phonons_in_meV": -74, "change_of_the_gap_with_temperature_near_300_K_with_r²SCAN's_phonons_in_meV/K": -0.215, "change_of_the_gap_with_temperature_near_300_K_at_a_fixed_lattice_with_r²SCAN's_phonons_in_meV/K": -0.195, "zero-point_shift_of_the_gap_at_a_fixed_lattice_with_r²SCAN's_phonons_in_meV": -25, "shift_of_the_gap_at_300_K_at_a_fixed_lattice_with_r²SCAN's_phonons_in_meV": -67, "band_gap_at_300_K_with_r²SCAN's_phonons_in_eV": 0.32, "Fröhlich_coupling_α_of_the_more_strongly_coupled_carrier_with_r²SCAN's_phonons": 0.2}, "notes_on_the_results": {"notes": ["The gap with temperature, by the non-adiabatic theory of Allen, Heine and Cardona in VASP, with r²SCAN's electrons and harmonic phonons in the ground state's own cell. Between the ground state's band edges this calculation has a gap of 0.39 eV.", "At a fixed lattice, zero-point motion moves the valence edge (at Γ) by +11 meV and the conduction edge (at X) by −14, and so the gap by −25. At 300 K these are +32, −35 and −67 meV.", "For comparison, the long-range field of polar phonons alone would bind a hole by 3 meV (α = 0.12, with ⟨√m⟩² = 0.34 electron masses), and an electron by 5 meV (α = 0.21, with ⟨√m⟩² = 0.95 electron masses). That is Fröhlich's αħω, with ε∞ = 16.7, ε₀ = 19.6 and a mean polar phonon of 24 meV. The Born charges and ε∞ are by perturbation theory in our DFT code, with r²SCAN.", "The phonons' mean energy is 17 meV. The atoms' root mean square displacements along one axis at 0 and 300 K are, in pm: Ni 4.3 and 7.9; Sb 3.3 and 6.8; Ho 3.1 and 6.9.", "The thermal expansion is by the quasi-harmonic approximation to first order, in the learned potential PET-OMat, on a structure that the potential relaxed and DFT didn't. Put on the ground state's own cell, it changes the volume by +0.38% at 0 K and +1.15% at 300 K. In r²SCAN that moves the gap by −2 and −6 meV, with a slope of −0.019 meV/K near 300 K. Such potentials' expansions are typically 10 to 20% off measurement. No other learned potential that this tool uses knows all its elements, to check that by.", "In all, the gap lies −27 meV from the static crystal's at 0 K, and −74 meV at 300 K. Near 300 K it changes by −0.215 meV/K: −0.195 by vibrations and −0.019 by expansion. With r²SCAN's static gap of 0.40 eV, that leaves 0.32 eV at 300 K.", "The phonons were calculated in one supercell, of 48 atoms and with one wave vector for its electrons, and interpolated to a mesh of 28×28×28, with a correction for longer polar waves. Halving that mesh moves the shifts at 0 and 300 K by 1 and 0 meV, and the slope by 0.01 meV/K. The gap is narrower than any on which the supercell's one wave vector has been tested, so that may screen the vibrations wrongly. Spin–orbit coupling is left out, which with Sb can change an edge and its shift."], "on_the_method": {"caveats": ["Its expansion is a learned potential's. Such potentials' expansions are typically 10 to 20% off measurement."]}}, "run_times": {"this_calculation": ["Our DFT code, r²SCAN single point, 5 runs (3 atoms): from 3 s (7×7×7 k-mesh) to 5 s (9×9×9 k-mesh) on 4 vCPUs, summing to 23 s.", "Our DFT code, r²SCAN DFPT permittivity and Born charges with their ground state (3 atoms, 7×7×7 k-mesh, 10×10×10 non-uniform k-mesh for the field's response in a reduced basis): 72 s on 4 vCPUs (Intel Xeon).", "The learned potential PET-OMat, relaxation, and quasi-harmonic phonons in supercells (3-atom unit cell): 32 s on 4 vCPUs (AMD EPYC).", "Our DFT code, r²SCAN single point with band energies, 4 runs (3 atoms, 7×7×7 k-mesh, bands at 34 k-points): 4 to 6 s each on 4 vCPUs (Intel Xeon), summing to 19 s."]}}